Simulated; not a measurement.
{"formula": "Ni7Pt4", "space_group": "P-1", "property": "electric field gradients and quadrupole couplings", "method": {"name": "r²SCAN", "program": "our DFT code", "known_error": "These runs use our DFT code's usual PAW data, as the ground state did."}, "notes": ["The gradients are for atoms at rest. Vzz is the tensor's principal value of largest size. A coupling is the size of eQVzz/h, for the isotope's tabulated quadrupole moment Q (Stone, IAEA, INDC(NDS)-0833, 2021). A site's number counts its element's sites in the structure's order.", "Spin–orbit coupling is left out, which can move the gradients at and beside Pt. In our tests it moved some heavy elements' by next to nothing, and Bi's in Bi₂Se₃ by over half.", "The gradients are those of the magnetic state, whose order, uneven filling of the orbitals or slight distortion can give a site a gradient or an asymmetry that the structure's symmetry forbids. Where it makes a site's atoms differ, the largest is given. An NQR line leaves out the hyperfine field of that order, which would split it.", "The remaining notes are on the crystal's structure and ground state.", "r²SCAN can give a metal moments that are too large, or that the real one lacks, and can choose the wrong order."], "caution": "Some of these results are doubtful; see the notes after them.", "structure": {"cell": {"a": 4.467, "b": 4.56, "c": 6.928, "alpha": 96.35, "beta": 89.9, "gamma": 99.5}, "sites": [["Ni", "1a", 0, 0, 0], ["Ni", "2i", 0.2709, 0.6313, 0.5441], ["Ni", "2i", 0.359, 0.1802, 0.7305], ["Ni", "2i", 0.4525, 0.7364, 0.9121], ["Pt", "2i", 0.0956, 0.5457, 0.1808], ["Pt", "2i", 0.1988, 0.0954, 0.364]], "relaxed_in": "r²SCAN", "starting_structure": "a calculated one from the Alexandria database"}, "values": {"sites": {"Ni1": {"Vzz_1e21_V_per_m2": 1.69, "asymmetry": 0.76, "isotope": "61Ni", "quadrupole_coupling_size_MHz": 6.61, "highest_NQR_line_MHz": 3.6}, "Ni2": {"Vzz_1e21_V_per_m2": 1.29, "asymmetry": 0.42, "isotope": "61Ni", "quadrupole_coupling_size_MHz": 5.05, "highest_NQR_line_MHz": 2.6}, "Ni3": {"Vzz_1e21_V_per_m2": 1.52, "asymmetry": 0.76, "isotope": "61Ni", "quadrupole_coupling_size_MHz": 5.95, "highest_NQR_line_MHz": 3.25}, "Ni4": {"Vzz_1e21_V_per_m2": 2.3, "asymmetry": 0.88, "isotope": "61Ni", "quadrupole_coupling_size_MHz": 9.03, "highest_NQR_line_MHz": 5.06}, "Pt1": {"Vzz_1e21_V_per_m2": 2.69, "asymmetry": 0.5, "Vzz_axis": "at 31° to its shortest bond (to Ni)"}, "Pt2": {"Vzz_1e21_V_per_m2": -4.09, "asymmetry": 0.78, "Vzz_axis": "at 51° to its shortest bond (to Ni)"}}}, "ground_state": {"method": "r²SCAN", "program": "our DFT code", "energy_above_hull_meV_per_atom": 31, "magnetic_order": "ferromagnetic"}, "notes_on_the_results": {"notes": ["By Löwdin's projections in our DFT code, Pt1's d orbitals hold 9.03 electrons, and dxy + dx²−y² − (dxz + dyz)/2 − dz² is −0.06, with z along the axis of Vzz; Pt2's d orbitals hold 9.03 electrons, and dxy + dx²−y² − (dxz + dyz)/2 − dz² is +0.01, with z along the axis of Vzz. These counts move charge from anions to cations, so they compare only between sites with like neighbours, and to about 0.03 electron. A positive imbalance makes Vzz more positive, but uneven p orbitals, which aren't counted, often outweigh it.", "The gradient at Pt1 and Pt2 is what is left of large parts that cancel.", "The gradient at Ni1, Ni2, Ni3 and Ni4 is less sure than the known error says. In our repeats of gradients over 0.3 × 10²¹ V/m² that passed our other checks, our DFT code's and VASP's sizes differed by over a quarter at 17 of 48 sites of Ni, against 4% of the sites of most other elements.", "At Ni1, Ni2, Ni3 and Ni4, a coarser mesh of k-points may change the gradient by up to a quarter, or by 0.04 × 10²¹ V/m² where it is small.", "We haven't compared a gradient at Pt1 and Pt2 with measurement, so the known error doesn't cover it.", "Where the asymmetry is near 1, Vzz's sign and axis say little."]}, "run_times": {"this_property": ["Our DFT code, r²SCAN single point with electric field gradients (11 atoms, 1,386 k-points, spin-polarised): 5.7 min on 16 vCPUs (Intel Xeon).", "Our DFT code, r²SCAN single point with electric field gradients on a coarser k-mesh as a check (11 atoms, 704 k-points, spin-polarised): 1.9 min on 16 vCPUs (Intel Xeon).", "Our DFT code, r²SCAN single point (11 atoms, 704 k-points, spin-polarised): 3.8 min on 16 vCPUs (AMD EPYC).", "Together these used 3.1 vCPU-hours."]}}